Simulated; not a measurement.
{"formula": "K4(O2)6Cl", "space_group": "Im-3", "property": "Bader charges", "method": {"name": "r²SCAN, with Bader's analysis of the density", "program": "our DFT code", "known_error": "In our tests on over 100 crystals, our DFT code's and VASP's mean charges of an element differed by 0.01 e in the median, and by about 0.3 e at most, in perchlorates, where our DFT code's match a calculation with all the electrons."}, "notes": ["A Bader charge is not an oxidation state: in a salt it's usually smaller, and in an alloy it also counts how the atoms share the space.", "Our own script averages the atoms' charges, and gives any maximum of the density on a bond between two like atoms of a non-metal or metalloid to those atoms.", "The remaining notes are on the crystal's structure and ground state.", "r²SCAN can choose the wrong magnetic order, or give one to a crystal that really has none."], "caution": "The crystal's structure or ground state is in some doubt; see the notes after the results.", "structure": {"cell": {"a": 8.357}, "sites": [["K", "8c", 0.25, 0.25, 0.25], ["Cl", "2a", 0, 0, 0], ["O", "24g", 0, 0.1216, 0.4246]], "relaxed_in": "r²SCAN", "starting_structure": "a calculated one from the Alexandria database"}, "values": {"mean_charges_e": {"K": 0.89, "Cl": -0.85, "O": -0.23}, "mean_basin_volumes_Å3": {"K": 20.9, "Cl": 43.1, "O": 13.8}}, "ground_state": {"method": "r²SCAN", "program": "our DFT code", "energy_above_hull_meV_per_atom": 51, "magnetic_order": "ferrimagnetic", "kind_of_order_is_decided_in_this_method": false}, "notes_on_the_results": {"notes": ["The remaining notes are on the crystal's structure and ground state.", "The magnetic order is undecided, since the lowest states are too close to rank with confidence.", "The gap depends on the order: in r²SCAN and on the same k-points, another state, with opposed spins and no net moment, has a gap that is 0.31 eV wider.", "Where a spin is spread over several atoms, as here, the gap in r²SCAN was typically about half of HSE06's in our tests."]}, "run_times": {"this_property": ["Our DFT code, r²SCAN single point with Bader charges (17 atoms, 6×6×6 k-mesh, spin-polarised): 36 s on 16 vCPUs (Intel Xeon)."]}}